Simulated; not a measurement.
{"formula": "CuMnPtS4", "space_group": "Imma", "property": "magnetic ground state among collinear orders", "method": {"name": "r²SCAN", "program": "dft", "known_error": "On metals of V to Ni other than oxides and halides in our tests, it told rightly whether a magnet has a net moment or is an antiferromagnet in 82 of 96, made strong magnets' net moments 14% too large on average, and gave moments to 13 of 22 that have no magnetic order. Its competing phases and elements may have used any of our builds. Put on one zero, their energies agreed within 0.13 meV per atom in nine of ten, but about one magnetic run in fifty ended in another state."}, "notes": ["The moments are spins alone, and a site's is that within a sphere whose radius is about 0.4 of its atom's shortest bond.", "The values with spin–orbit coupling rest on a further run, with no atom moved and the spins started along c. All the others leave it out.", "Plain r²SCAN's moments in the antiferromagnetic metals that we tested were about right where the measured ones are large, but 1 to 2 μB too high where those are about 2 μB or less. Plain r²SCAN also gives moments, small or large, to many metals that have no magnetic order."], "caution": "Some of these results are doubtful; see the notes after them.", "structure": {"cell": {"a": 6.792, "b": 7.082, "c": 10.235}, "sites": [["Cu", "4e", 0, 0.25, 0.6423], ["Mn", "4c", 0.25, 0.25, 0.25], ["Pt", "4a", 0, 0, 0], ["S", "8h", 0, 0.0152, 0.2336], ["S", "8i", 0.2391, 0.25, 0.0008]], "relaxed_in": "r²SCAN", "starting_structure": "a calculated one from the Alexandria database"}, "values": {"magnetic_order": "antiferromagnetic", "kind_of_order_is_decided_in_this_method": true, "net_moment_μB_per_formula_unit": 0.0, "site_moments_μB": {"Mn": [3.66, -3.66]}, "with_spin_orbit": {"sizes_of_spin_moments_μB": {"Mn": 3.66}}, "without_it_on_the_same_k_points": {"sizes_of_spin_moments_μB": {"Mn": 3.66}}, "list_of_orders": [{"order": "the ground state's order (spins opposed in all of the Mn–Mn pairs at 3.40 Å and all at 6.22 Å)", "energy_meV_per_magnetic_atom": -39}, {"order": "parallel spins", "energy_meV_per_magnetic_atom": 0}, {"order": "spins opposed in half of the Mn–Mn pairs at 3.40 Å and half at 6.22 Å", "energy_meV_per_magnetic_atom": 0.5}, {"order": "spins opposed in all of the Mn–Mn pairs at 3.40 Å and none at 6.22 Å", "energy_meV_per_magnetic_atom": 2.0}]}, "ground_state": {"method": "r²SCAN", "program": "dft", "energy_above_hull_meV_per_atom": 0}, "notes_on_the_results": {"notes": ["By their coarse meshes of k-points, the list's energies can be several meV off.", "Spins are opposed in all of the Mn–Mn pairs at 3.40 Å. The spins form alternating (101) layers, 2.8 Å apart.", "This is the lowest state found from 20 collinear starts. The list's distances and energies, per Mn, are from rougher runs with fewer k-points, on one structure close to the final one. With the two compared states relaxed and with the full k-points, this state lies 35 meV per Mn below parallel spins. The list leaves out further states, from +18.1 up.", "The ground state's bands, in r²SCAN, touch or overlap only slightly, and that functional can close a real gap."]}}